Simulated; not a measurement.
{"series": "Guests making the same hops into vacancies of amorphous TiB₂: hop 4, between sites of Ti", "what_changes": "the guest", "about": "These values are gathered from the members' own records, and the series may have further members that aren't given here. A pair of members is compared in the methods that have both. The methods disagree on it if two put it in opposite orders, each by more than any stated margin, and it's otherwise too close to tell if one is within that margin. Signs are counted likewise. A percentage is null where the mean size is within the margin. Agreement between methods doesn't show that they're right.", "quantities": [{"quantity": "the energy of putting the guest on that site, against both elements, in eV", "methods_and_checks": ["Plane-wave PAW DFT, on paths that a learned potential proposed, in cells of 100 to 120 atoms that learned potentials quenched. The other methods are single points on them, and PBEsol's and RPBE's are scaled to their own volumes. This sort of host hasn't been checked. In metallic glasses, changes between guests in the main method's mean activation over the host's own atom missed those in measured activation energies of diffusion by 105% of their size. Sites differ, and one guest's barriers in one host scatter by a median 60% of their mean."], "members": [{"member": "Li", "r²SCAN": 2.1, "PBEsol": 2.21, "RPBE": 2.01}, {"member": "Be", "r²SCAN": 2.58, "PBEsol": 2.47, "RPBE": 2.35}, {"member": "B", "r²SCAN": 4.33, "PBEsol": 4.24, "RPBE": 4.06}, {"member": "Na", "r²SCAN": 4.15, "PBEsol": 4.38, "RPBE": 4.21}, {"member": "Mg", "r²SCAN": 2.32, "PBEsol": 2.4, "RPBE": 2.26}, {"member": "Al", "r²SCAN": 1.95, "PBEsol": 1.88, "RPBE": 1.83}, {"member": "P", "r²SCAN": 4.27, "PBEsol": 3.94, "RPBE": 3.98}, {"member": "K", "r²SCAN": 7.69, "PBEsol": 7.6, "RPBE": 7.71}, {"member": "V", "r²SCAN": 0.46, "PBEsol": 0.44, "RPBE": 0.39}, {"member": "Cr"}, {"member": "Mn"}, {"member": "Fe"}, {"member": "Co"}, {"member": "Ni"}, {"member": "Cu", "r²SCAN": 2.6, "PBEsol": 2.5, "RPBE": 2.43}, {"member": "Zn", "r²SCAN": 2.84, "PBEsol": 2.76, "RPBE": 2.73}, {"member": "Ga", "r²SCAN": 3.16, "PBEsol": 2.97, "RPBE": 3.02}, {"member": "Ge", "r²SCAN": 4.45, "PBEsol": 4.0, "RPBE": 4.11}, {"member": "Y", "r²SCAN": 2.56, "PBEsol": 2.46, "RPBE": 2.39}, {"member": "Zr", "r²SCAN": 0.75, "PBEsol": 0.72, "RPBE": 0.66}, {"member": "Nb", "r²SCAN": 0.56, "PBEsol": 0.54, "RPBE": 0.47}, {"member": "Mo", "r²SCAN": 0.99, "PBEsol": 0.87, "RPBE": 0.84}, {"member": "Ru", "r²SCAN": 1.25, "PBEsol": 1.18, "RPBE": 1.11}, {"member": "Rh", "r²SCAN": 1.28, "PBEsol": 1.18, "RPBE": 1.14}, {"member": "Pd", "r²SCAN": 2.06, "PBEsol": 1.84, "RPBE": 1.87}, {"member": "Ag", "r²SCAN": 3.81, "PBEsol": 3.53, "RPBE": 3.59}, {"member": "In", "r²SCAN": 4.3, "PBEsol": 4.17, "RPBE": 4.28}, {"member": "Sn", "r²SCAN": 4.87, "PBEsol": 4.62, "RPBE": 4.69}, {"member": "Sb", "r²SCAN": 6.03, "PBEsol": 5.55, "RPBE": 5.67}, {"member": "La", "r²SCAN": 4.88, "PBEsol": 4.68, "RPBE": 4.54}, {"member": "Hf", "r²SCAN": 0.56, "PBEsol": 0.57, "RPBE": 0.56}, {"member": "Ta", "r²SCAN": 0.54, "PBEsol": 0.51, "RPBE": 0.47}, {"member": "W", "r²SCAN": 1.2, "PBEsol": 1.05, "RPBE": 1.04}, {"member": "Re", "r²SCAN": 1.19, "PBEsol": 1.11, "RPBE": 1.08}, {"member": "Ir", "r²SCAN": 1.38, "PBEsol": 1.31, "RPBE": 1.25}, {"member": "Pt", "r²SCAN": 1.77, "PBEsol": 1.64, "RPBE": 1.62}, {"member": "Au", "r²SCAN": 3.52, "PBEsol": 3.23, "RPBE": 3.29}, {"member": "Bi", "r²SCAN": 7.53, "PBEsol": 7.0, "RPBE": 7.03}]}, {"quantity": "the guest's binding to the vacancy, positive where they attract, in eV", "methods_and_checks": ["Plane-wave PAW DFT, on paths that a learned potential proposed, in cells of 100 to 120 atoms that learned potentials quenched. The other methods are single points on them, and PBEsol's and RPBE's are scaled to their own volumes. This sort of host hasn't been checked. In metallic glasses, changes between guests in the main method's mean activation over the host's own atom missed those in measured activation energies of diffusion by 105% of their size. Sites differ, and one guest's barriers in one host scatter by a median 60% of their mean."], "members": [{"member": "Li", "r²SCAN": -0.13, "PBEsol": -0.13, "RPBE": -0.12}, {"member": "Be", "r²SCAN": -0.14, "PBEsol": -0.15, "RPBE": -0.15}, {"member": "B", "note": "The guest's places with and without the vacancy are 1.5 Å apart, so the difference between two sites might count as binding."}, {"member": "Na", "r²SCAN": 0.3, "PBEsol": 0.23, "RPBE": 0.3}, {"member": "Mg", "r²SCAN": 0.07, "PBEsol": 0.07, "RPBE": 0.08}, {"member": "Al", "r²SCAN": -0.03, "PBEsol": -0.03, "RPBE": -0.01}, {"member": "P", "note": "The guest's places with and without the vacancy are 1.5 Å apart, so the difference between two sites might count as binding."}, {"member": "K", "r²SCAN": 1.33, "PBEsol": 1.16, "RPBE": 1.24}, {"member": "V", "r²SCAN": -0.07, "PBEsol": -0.08, "RPBE": -0.07}, {"member": "Cr"}, {"member": "Mn"}, {"member": "Fe"}, {"member": "Co"}, {"member": "Ni"}, {"member": "Cu", "r²SCAN": -0.19, "PBEsol": -0.21, "RPBE": -0.18}, {"member": "Zn", "r²SCAN": 0.02, "PBEsol": -0.03, "RPBE": 0.04}, {"member": "Ga", "r²SCAN": 0.26, "PBEsol": 0.17, "RPBE": 0.24}, {"member": "Ge", "note": "The guest's places with and without the vacancy are 1.2 Å apart, so the difference between two sites might count as binding."}, {"member": "Y", "r²SCAN": 0.81, "PBEsol": 0.7, "RPBE": 0.73}, {"member": "Zr", "r²SCAN": 0.3, "PBEsol": 0.24, "RPBE": 0.27}, {"member": "Nb", "r²SCAN": 0.08, "PBEsol": 0.08, "RPBE": 0.07}, {"member": "Mo", "r²SCAN": -0.02, "PBEsol": -0.03, "RPBE": -0.03}, {"member": "Ru", "r²SCAN": -0.19, "PBEsol": -0.19, "RPBE": -0.17}, {"member": "Rh", "r²SCAN": -0.22, "PBEsol": -0.23, "RPBE": -0.19}, {"member": "Pd", "r²SCAN": -0.22, "PBEsol": -0.25, "RPBE": -0.18}, {"member": "Ag", "r²SCAN": -0.03, "PBEsol": -0.1, "RPBE": -0.01}, {"member": "In", "r²SCAN": 0.52, "PBEsol": 0.44, "RPBE": 0.5}, {"member": "Sn", "r²SCAN": 0.63, "PBEsol": 0.55, "RPBE": 0.61}, {"member": "Sb", "note": "The guest's places with and without the vacancy are 1.3 Å apart, so the difference between two sites might count as binding."}, {"member": "La", "note": "Its record lists a doubt.", "r²SCAN": 1.43, "PBEsol": 1.25, "RPBE": 1.27}, {"member": "Hf", "r²SCAN": 0.19, "PBEsol": 0.15, "RPBE": 0.18}, {"member": "Ta", "r²SCAN": 0.06, "PBEsol": 0.06, "RPBE": 0.06}, {"member": "W", "r²SCAN": -0.03, "PBEsol": -0.03, "RPBE": -0.03}, {"member": "Re", "r²SCAN": -0.14, "PBEsol": -0.14, "RPBE": -0.12}, {"member": "Ir", "r²SCAN": -0.21, "PBEsol": -0.2, "RPBE": -0.17}, {"member": "Pt", "r²SCAN": -0.17, "PBEsol": -0.22, "RPBE": -0.15}, {"member": "Au", "note": "Its record lists a doubt.", "r²SCAN": -0.05, "PBEsol": -0.14, "RPBE": -0.06}, {"member": "Bi", "note": "Its record lists a doubt.", "r²SCAN": 1.9, "PBEsol": 1.77, "RPBE": 1.77}]}, {"quantity": "the hop's barrier, in eV", "methods_and_checks": ["Plane-wave PAW DFT, on paths that a learned potential proposed, in cells of 100 to 120 atoms that learned potentials quenched. The other methods are single points on them, and PBEsol's and RPBE's are scaled to their own volumes. This sort of host hasn't been checked. In metallic glasses, changes between guests in the main method's mean activation over the host's own atom missed those in measured activation energies of diffusion by 105% of their size. Sites differ, and one guest's barriers in one host scatter by a median 60% of their mean."], "members": [{"member": "Li", "r²SCAN": 0.58, "PBEsol": 0.66, "RPBE": 0.57}, {"member": "Be", "r²SCAN": 0.42, "PBEsol": 0.52, "RPBE": 0.44}, {"member": "B", "note": "Its record lists a doubt.", "r²SCAN": 0.68, "PBEsol": 0.8, "RPBE": 0.64}, {"member": "Na", "r²SCAN": 0.5, "PBEsol": 0.51, "RPBE": 0.47}, {"member": "Mg", "r²SCAN": 0.69, "PBEsol": 0.75, "RPBE": 0.67}, {"member": "Al", "r²SCAN": 0.59, "PBEsol": 0.67, "RPBE": 0.62}, {"member": "P", "note": "Its record lists a doubt.", "r²SCAN": 0.87, "PBEsol": 0.7, "RPBE": 0.78}, {"member": "K", "r²SCAN": 0.17, "PBEsol": 0.35, "RPBE": 0.15}, {"member": "Ti", "r²SCAN": 2.16, "PBEsol": 2.25, "RPBE": 2.08}, {"member": "V", "r²SCAN": 2.47, "PBEsol": 2.66, "RPBE": 2.45}, {"member": "Cr"}, {"member": "Mn"}, {"member": "Fe"}, {"member": "Co"}, {"member": "Ni"}, {"member": "Cu", "r²SCAN": 0.46, "PBEsol": 0.57, "RPBE": 0.46}, {"member": "Zn", "r²SCAN": 0.31, "PBEsol": 0.38, "RPBE": 0.34}, {"member": "Ga", "r²SCAN": 0.32, "PBEsol": 0.33, "RPBE": 0.32}, {"member": "Ge", "note": "Its record lists a doubt.", "r²SCAN": 0.46, "PBEsol": 0.39, "RPBE": 0.4}, {"member": "Y", "r²SCAN": 0.79, "PBEsol": 0.8, "RPBE": 0.78}, {"member": "Zr", "r²SCAN": 1.87, "PBEsol": 1.9, "RPBE": 1.84}, {"member": "Nb", "r²SCAN": 2.64, "PBEsol": 2.73, "RPBE": 2.56}, {"member": "Mo", "r²SCAN": 2.95, "PBEsol": 3.17, "RPBE": 2.85}, {"member": "Ru", "r²SCAN": 2.31, "PBEsol": 2.38, "RPBE": 2.19}, {"member": "Rh", "r²SCAN": 1.6, "PBEsol": 1.71, "RPBE": 1.54}, {"member": "Pd", "r²SCAN": 0.83, "PBEsol": 0.95, "RPBE": 0.83}, {"member": "Ag", "r²SCAN": 0.36, "PBEsol": 0.47, "RPBE": 0.4}, {"member": "In", "r²SCAN": 0.31, "PBEsol": 0.35, "RPBE": 0.33}, {"member": "Sn", "r²SCAN": 0.28, "PBEsol": 0.29, "RPBE": 0.29}, {"member": "Sb", "note": "Its record lists a doubt.", "r²SCAN": 0.33, "PBEsol": 0.21, "RPBE": 0.31}, {"member": "La", "note": "Its record lists a doubt.", "r²SCAN": 0.15, "PBEsol": 0.52, "RPBE": 0.26}, {"member": "Hf", "r²SCAN": 2.02, "PBEsol": 2.04, "RPBE": 1.94}, {"member": "Ta", "r²SCAN": 2.81, "PBEsol": 2.93, "RPBE": 2.71}, {"member": "W", "r²SCAN": 3.1, "PBEsol": 3.31, "RPBE": 2.98}, {"member": "Re", "r²SCAN": 3.06, "PBEsol": 3.15, "RPBE": 2.9}, {"member": "Ir", "r²SCAN": 1.76, "PBEsol": 1.85, "RPBE": 1.67}, {"member": "Pt", "r²SCAN": 0.91, "PBEsol": 1.02, "RPBE": 0.89}, {"member": "Au", "note": "Its record lists a doubt.", "r²SCAN": 0.32, "PBEsol": 0.34, "RPBE": 0.3}, {"member": "Bi", "note": "From both sites the guest relaxed to within 1 Å of one place, so it makes no hop between them."}]}, {"quantity": "the energy of forming the vacancy beside the guest and making the hop, over that for the host's own atom, in eV", "methods_and_checks": ["Plane-wave PAW DFT, on paths that a learned potential proposed, in cells of 100 to 120 atoms that learned potentials quenched. The other methods are single points on them, and PBEsol's and RPBE's are scaled to their own volumes. This sort of host hasn't been checked. In metallic glasses, changes between guests in the main method's mean activation over the host's own atom missed those in measured activation energies of diffusion by 105% of their size. Sites differ, and one guest's barriers in one host scatter by a median 60% of their mean."], "members": [{"member": "Li", "r²SCAN": -1.45, "PBEsol": -1.46, "RPBE": -1.39}, {"member": "Be", "r²SCAN": -1.59, "PBEsol": -1.58, "RPBE": -1.48}, {"member": "B", "note": "The guest's places with and without the vacancy are 1.5 Å apart, so the difference between two sites might count as binding."}, {"member": "Na", "r²SCAN": -1.95, "PBEsol": -1.97, "RPBE": -1.9}, {"member": "Mg", "r²SCAN": -1.54, "PBEsol": -1.57, "RPBE": -1.48}, {"member": "Al", "r²SCAN": -1.54, "PBEsol": -1.55, "RPBE": -1.45}, {"member": "P", "note": "The guest's places with and without the vacancy are 1.5 Å apart, so the difference between two sites might count as binding."}, {"member": "K", "r²SCAN": -3.32, "PBEsol": -3.06, "RPBE": -3.17}, {"member": "V", "r²SCAN": 0.38, "PBEsol": 0.49, "RPBE": 0.45}, {"member": "Cr"}, {"member": "Mn"}, {"member": "Fe"}, {"member": "Co"}, {"member": "Ni"}, {"member": "Cu", "r²SCAN": -1.51, "PBEsol": -1.48, "RPBE": -1.43}, {"member": "Zn", "r²SCAN": -1.87, "PBEsol": -1.84, "RPBE": -1.77}, {"member": "Ga", "r²SCAN": -2.1, "PBEsol": -2.09, "RPBE": -2.0}, {"member": "Ge", "note": "The guest's places with and without the vacancy are 1.2 Å apart, so the difference between two sites might count as binding."}, {"member": "Y", "r²SCAN": -2.18, "PBEsol": -2.15, "RPBE": -2.03}, {"member": "Zr", "r²SCAN": -0.6, "PBEsol": -0.59, "RPBE": -0.51}, {"member": "Nb", "r²SCAN": 0.4, "PBEsol": 0.4, "RPBE": 0.42}, {"member": "Mo", "r²SCAN": 0.82, "PBEsol": 0.95, "RPBE": 0.8}, {"member": "Ru", "r²SCAN": 0.34, "PBEsol": 0.32, "RPBE": 0.28}, {"member": "Rh", "r²SCAN": -0.33, "PBEsol": -0.31, "RPBE": -0.35}, {"member": "Pd", "r²SCAN": -1.11, "PBEsol": -1.05, "RPBE": -1.06}, {"member": "Ag", "r²SCAN": -1.77, "PBEsol": -1.69, "RPBE": -1.67}, {"member": "In", "r²SCAN": -2.37, "PBEsol": -2.34, "RPBE": -2.25}, {"member": "Sn", "r²SCAN": -2.51, "PBEsol": -2.51, "RPBE": -2.39}, {"member": "Sb", "note": "The guest's places with and without the vacancy are 1.3 Å apart, so the difference between two sites might count as binding."}, {"member": "La", "note": "Its record lists a doubt.", "r²SCAN": -3.44, "PBEsol": -2.98, "RPBE": -3.09}, {"member": "Hf", "r²SCAN": -0.33, "PBEsol": -0.36, "RPBE": -0.32}, {"member": "Ta", "r²SCAN": 0.59, "PBEsol": 0.62, "RPBE": 0.58}, {"member": "W", "r²SCAN": 0.97, "PBEsol": 1.09, "RPBE": 0.94}, {"member": "Re", "r²SCAN": 1.05, "PBEsol": 1.03, "RPBE": 0.95}, {"member": "Ir", "r²SCAN": -0.19, "PBEsol": -0.19, "RPBE": -0.24}, {"member": "Pt", "r²SCAN": -1.08, "PBEsol": -1.01, "RPBE": -1.04}, {"member": "Au", "note": "Its record lists a doubt.", "r²SCAN": -1.78, "PBEsol": -1.77, "RPBE": -1.71}, {"member": "Bi", "note": "From both sites the guest relaxed to within 1 Å of one place, so it makes no hop between them."}]}]}